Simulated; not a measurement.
{"formula": "Zr5Mn4Rh", "space_group": "P4/mmm", "property": "magnetic moments under pressure", "method": {"name": "r²SCAN, from cells of slightly less and more volume with the shape and atoms relaxed, at 0 K", "program": "dft", "known_error": "In our tests of r²SCAN on three strongly magnetic metals, the net moment's fall with pressure was within 12% of the measured one in two of them, but three times too small in YFe₂, and in 29 crystals whose d ln m/d ln V was 1 or more, another meta-GGA found no magnetic order in half, and typically differed by a factor of two in the rest."}, "notes": ["r²SCAN can give V, Cr or Mn moments that are too large, or that the real metal lacks, and may then make it far too soft. In one test, on ten metals in which a third or more of the atoms were of those elements and had at least 1 μB, three bulk moduli were 24 to 43% below the measured ones, and the rest within 18%.", "The remaining notes are on the crystal's structure and ground state.", "r²SCAN can give a metal moments that are too large, or that the real one lacks, and can choose the wrong order.", "r²SCAN's large moments on Mn made several metals' volumes over 5% too large in our tests."], "caution": "The crystal's structure or ground state is in some doubt; see the notes after the results.", "values": {"log_moment_slope_with_log_volume": 1.01, "hydrostatic_bulk_modulus_GPa": 90.0}, "structure": {"cell": {"a": 3.235, "c": 17.837}, "sites": [["Zr", "1a", 0, 0, 0], ["Zr", "2g", 0, 0, 0.2057], ["Zr", "2g", 0, 0, 0.4064], ["Mn", "2h", 0.5, 0.5, 0.1015], ["Mn", "2h", 0.5, 0.5, 0.3093], ["Rh", "1d", 0.5, 0.5, 0.5]], "relaxed_in": "r²SCAN", "starting_structure": "a guess, made by putting other elements into a known structure and scaling its cell"}, "ground_state": {"method": "r²SCAN", "program": "dft", "energy_above_hull_meV_per_atom": 106, "magnetic_order": "antiferromagnetic", "kind_of_order_is_decided_in_this_method": false}, "notes_on_the_results": {"notes": ["With 2% less and more volume (steps of 0.02 in ln V), and the shape and atoms relaxed, in the same magnetic order, the pressure changes by +1.85 and −1.75 GPa, which is a bulk modulus of 90.0 GPa. Each 1% of volume changes a by 0.21% and c by 0.59%.", "The integral of the spin density's size, which is 1.93 μB per atom, changes by −2.06% when squeezed and by +1.98% when stretched, so d ln m/d ln V is 1.01.", "The remaining notes are on the crystal's structure and ground state.", "The magnetic order is undecided, since the lowest states are too close to rank with confidence."]}, "run_times": {"this_property": ["r²SCAN relaxation in a fixed cell, 5 runs (20 atoms, 242 k-points, spin-polarised): from 47 s (2 steps) to 2.6 min (4 steps) on 16 vCPUs, summing to 8.7 min."]}}